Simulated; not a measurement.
{"series": "Adatoms on monolayer MoS₂ under 4% biaxial tension", "what_changes": "what is put in", "about": "These values are gathered from the members' own records, and the series may have further members that aren't given here. A pair of members is compared in the methods that have both. The methods disagree on it if two put it in opposite orders, each by more than any stated margin, and it's otherwise too close to tell if one is within that margin. Signs are counted likewise. A percentage is null where the mean size is within the margin. Agreement between methods doesn't show that they're right.", "quantities": [{"quantity": "the neutral defect's formation energy, with every element from its own phase, in eV", "methods_and_checks": ["Plane-wave DFT, of single defects or pairs in free-standing monolayers, in cells of 72 to 252 sites at Γ, with no spin–orbit coupling. Each charge's lowest shape and spin was searched for, and charged cells are corrected to a lone defect. HSE06, r²SCAN+rVV10 and rev-vdW-DF2 are relaxed on their own lattices. The screened hybrid, whose exact exchange follows the sheet's screening, is a single point on HSE06's structure. X_Y is X on a site of Y, v a vacancy, ad an adatom and i an interstitial. The levels missed their lab check, by about 15% of the gap against 12 that were measured on substrates, and ordered those no better than chance. HSE06's type of doping was right in 24 of 26 cases. No formation energy was checked against a measurement."], "members": [{"member": "H_ad", "note": "A carrier spreads over the cell, so this value depends on the cell's size. In r²SCAN+rVV10 it moves by +0.21 eV from Γ to the zone's boundary.", "HSE06": 1.19, "r²SCAN+rVV10": 1.16, "rev-vdW-DF2": 1.27}, {"member": "C_ad", "note": "At the charge 0 the same atoms were 1.7 eV lower as another defect, in HSE06, which isn't counted.", "HSE06": 5.11, "r²SCAN+rVV10": 4.87, "rev-vdW-DF2": 4.84}, {"member": "N_ad", "note": "At the charge 0 the same atoms were 0.6 eV lower as another defect, in HSE06, which isn't counted.", "HSE06": 3.71, "r²SCAN+rVV10": 3.29, "rev-vdW-DF2": 3.19}, {"member": "O_ad", "HSE06": -0.43, "r²SCAN+rVV10": -0.66, "rev-vdW-DF2": -0.66}, {"member": "F_ad", "note": "A carrier spreads over the cell, so this value depends on the cell's size. In r²SCAN+rVV10 it moves by +0.00 eV from Γ to the zone's boundary. At the charge 0, r²SCAN+rVV10 has another shape or spin than HSE06, and rev-vdW-DF2 starts from that.", "HSE06": -0.4, "r²SCAN+rVV10": -0.6, "rev-vdW-DF2": -0.61}, {"member": "Na_ad", "note": "A carrier spreads over the cell, so this value depends on the cell's size. In r²SCAN+rVV10 it moves by +0.25 eV from Γ to the zone's boundary.", "HSE06": -0.92, "r²SCAN+rVV10": -1.12, "rev-vdW-DF2": -0.89}, {"member": "Al_ad", "note": "A carrier spreads over the cell, so this value depends on the cell's size. In r²SCAN+rVV10 it moves by +0.24 eV from Γ to the zone's boundary.", "HSE06": 1.39, "r²SCAN+rVV10": 1.44, "rev-vdW-DF2": 1.15}, {"member": "S_ad", "HSE06": 1.08, "r²SCAN+rVV10": 0.98, "rev-vdW-DF2": 0.97}, {"member": "Cl_ad", "HSE06": 0.74, "r²SCAN+rVV10": 0.43, "rev-vdW-DF2": 0.4}, {"member": "K_ad", "note": "A carrier spreads over the cell, so this value depends on the cell's size. In r²SCAN+rVV10 it moves by +0.25 eV from Γ to the zone's boundary.", "HSE06": -1.54, "r²SCAN+rVV10": -1.8, "rev-vdW-DF2": -1.52}, {"member": "Ti_ad", "note": "A carrier spreads over the cell, so this value depends on the cell's size. In r²SCAN+rVV10 it moves by +0.31 eV from Γ to the zone's boundary. At the charge 0 the same atoms were 0.1 eV lower as another defect, in HSE06, which isn't counted. ", "HSE06": 1.4, "r²SCAN+rVV10": 1.72, "rev-vdW-DF2": 2.26}, {"member": "Ni_ad", "note": "Its reservoir is a metal that HSE06 suits poorly.", "HSE06": 1.33, "r²SCAN+rVV10": 1.41, "rev-vdW-DF2": 1.29}, {"member": "Cu_ad", "note": "A carrier spreads over the cell, so this value depends on the cell's size. In r²SCAN+rVV10 it moves by +0.21 eV from Γ to the zone's boundary.", "HSE06": 1.48, "r²SCAN+rVV10": 1.77, "rev-vdW-DF2": 1.78}, {"member": "Mo_ad", "note": "The defect overlaps its images, so this value depends on the cell's size. At the charge 0 the same atoms were 1.1 eV lower as another defect, in HSE06, which isn't counted.", "HSE06": 3.92}, {"member": "Pd_ad", "note": "Its reservoir is a metal that HSE06 suits poorly.", "HSE06": 1.1, "r²SCAN+rVV10": 1.53, "rev-vdW-DF2": 1.45}, {"member": "In_ad", "note": "A carrier spreads over the cell, so this value depends on the cell's size. In r²SCAN+rVV10 it moves by +0.24 eV from Γ to the zone's boundary.", "HSE06": 0.51, "r²SCAN+rVV10": 0.5, "rev-vdW-DF2": 0.44}, {"member": "Sb_ad", "note": "At the charge 0, r²SCAN+rVV10 has another shape or spin than HSE06, and rev-vdW-DF2 starts from that.", "HSE06": 2.45, "r²SCAN+rVV10": 2.43, "rev-vdW-DF2": 2.37}, {"member": "Hf_ad", "note": "In HSE06 the neutral adatom has moved one of the sheet's atoms 1.8 Å off its site, so this isn't a plain adatom's value.", "HSE06": 1.59, "r²SCAN+rVV10": 1.67, "rev-vdW-DF2": 1.7}, {"member": "Pt_ad", "note": "Its reservoir is a metal that HSE06 suits poorly.", "HSE06": 2.32, "r²SCAN+rVV10": 2.71, "rev-vdW-DF2": 2.53}, {"member": "Au_ad", "HSE06": 2.44, "r²SCAN+rVV10": 2.74, "rev-vdW-DF2": 2.43}, {"member": "Bi_ad", "note": "A carrier spreads over the cell, so this value depends on the cell's size. In r²SCAN+rVV10 it moves by +0.12 eV from Γ to the zone's boundary.", "HSE06": 2.35, "r²SCAN+rVV10": 2.26, "rev-vdW-DF2": 2.28}], "agreement": {"margin": 0.1, "all methods": {"on_each_member's_sign": {"agree": 20, "disagree": 0}, "on_each_pair's_order": {"agree": 168, "disagree": 5, "too_close_to_tell": 17}}, "r²SCAN+rVV10 against HSE06": {"on_each_member's_sign": {"agree": 20, "disagree": 0}, "on_each_pair's_order": {"agree": 171, "disagree": 2, "too_close_to_tell": 17}, "mean_difference": -0.0085, "mean_absolute_difference_as_percent_of_the_mean_size": 12.1, "mean_absolute_difference_in_changes_between_members_as_percent_of_their_mean_size": 16.9}, "rev-vdW-DF2 against HSE06": {"on_each_member's_sign": {"agree": 20, "disagree": 0}, "on_each_pair's_order": {"agree": 168, "disagree": 5, "too_close_to_tell": 17}, "mean_difference": -0.0115, "mean_absolute_difference_as_percent_of_the_mean_size": 12.4, "mean_absolute_difference_in_changes_between_members_as_percent_of_their_mean_size": 18.5}}}, {"quantity": "the (+1/0) level, in eV above the middle of each method's own gap", "methods_and_checks": ["Plane-wave DFT, of single defects or pairs in free-standing monolayers, in cells of 72 to 252 sites at Γ, with no spin–orbit coupling. Each charge's lowest shape and spin was searched for, and charged cells are corrected to a lone defect. HSE06, r²SCAN+rVV10 and rev-vdW-DF2 are relaxed on their own lattices. The screened hybrid, whose exact exchange follows the sheet's screening, is a single point on HSE06's structure. X_Y is X on a site of Y, v a vacancy, ad an adatom and i an interstitial. The levels missed their lab check, by about 15% of the gap against 12 that were measured on substrates, and ordered those no better than chance. HSE06's type of doping was right in 24 of 26 cases. No formation energy was checked against a measurement."], "members": [{"member": "H_ad", "note": "HSE06's gap is 1.29 eV. A carrier spreads over the cell, so this is a shallow, band-like level whose depth is mostly set by the cell's size, above all in the screened hybrid. In r²SCAN+rVV10 it moves by +0.21 eV from Γ to the zone's boundary.", "HSE06": 0.14, "screened hybrid": 0.16, "r²SCAN+rVV10": 0.02, "rev-vdW-DF2": 0.06}, {"member": "C_ad", "note": "HSE06's gap is 1.29 eV. At the charge +1 the same atoms were 0.9 eV lower as another defect, in r²SCAN+rVV10's rough search, which isn't counted. At the charge 0 the same atoms were 1.7 eV lower as another defect, in HSE06, which isn't counted.", "HSE06": -0.03, "screened hybrid": -0.04, "r²SCAN+rVV10": -0.12, "rev-vdW-DF2": -0.08}, {"member": "N_ad", "note": "HSE06's gap is 1.29 eV. At the charge +1 the same atoms were 0.5 eV lower as another defect, in r²SCAN+rVV10's rough search, which isn't counted. At the charge 0 the same atoms were 0.6 eV lower as another defect, in HSE06, which isn't counted.", "HSE06": -0.24, "screened hybrid": -0.31, "r²SCAN+rVV10": -0.32, "rev-vdW-DF2": -0.3}, {"member": "O_ad", "note": "No such level was found in or near the gap."}, {"member": "F_ad", "note": "HSE06's gap is 1.29 eV. A carrier spreads over the cell, so this is a shallow, band-like level whose depth is mostly set by the cell's size, above all in the screened hybrid. At the charge 0, r²SCAN+rVV10 has another shape or spin than HSE06, and rev-vdW-DF2 starts from that.", "HSE06": 0.1, "screened hybrid": 0.13, "r²SCAN+rVV10": -0.02, "rev-vdW-DF2": -0.11}, {"member": "Na_ad", "note": "HSE06's gap is 1.29 eV. A carrier spreads over the cell, so this is a shallow, band-like level whose depth is mostly set by the cell's size, above all in the screened hybrid. In r²SCAN+rVV10 it moves by +0.25 eV from Γ to the zone's boundary.", "HSE06": 0.2, "screened hybrid": 0.21, "r²SCAN+rVV10": 0.07, "rev-vdW-DF2": 0.11}, {"member": "Al_ad", "note": "HSE06's gap is 1.29 eV. A carrier spreads over the cell, so this is a shallow, band-like level whose depth is mostly set by the cell's size, above all in the screened hybrid. In r²SCAN+rVV10 it moves by +0.23 eV from Γ to the zone's boundary.", "HSE06": 0.16, "screened hybrid": 0.16, "r²SCAN+rVV10": 0.03, "rev-vdW-DF2": 0.07}, {"member": "S_ad", "note": "No such level was found in or near the gap."}, {"member": "Cl_ad", "note": "HSE06's gap is 1.29 eV.", "HSE06": -0.2, "screened hybrid": -0.32, "r²SCAN+rVV10": -0.32, "rev-vdW-DF2": -0.38}, {"member": "K_ad", "note": "HSE06's gap is 1.29 eV. A carrier spreads over the cell, so this is a shallow, band-like level whose depth is mostly set by the cell's size, above all in the screened hybrid. In r²SCAN+rVV10 it moves by +0.25 eV from Γ to the zone's boundary.", "HSE06": 0.21, "screened hybrid": 0.22, "r²SCAN+rVV10": 0.09, "rev-vdW-DF2": 0.12}, {"member": "Ti_ad", "note": "HSE06's gap is 1.29 eV. A carrier spreads over the cell, so this is a shallow, band-like level whose depth is mostly set by the cell's size, above all in the screened hybrid. In r²SCAN+rVV10 it moves by +0.25 eV from Γ to the zone's boundary. At the charge 0 the same atoms were 0.1 eV lower as another defect, in HSE06, which isn't counted. ", "HSE06": 0.14, "screened hybrid": 0.17, "r²SCAN+rVV10": 0.03, "rev-vdW-DF2": 0.08}, {"member": "Ni_ad", "note": "HSE06's gap is 1.29 eV.", "HSE06": 0.02, "screened hybrid": -0.58, "r²SCAN+rVV10": -0.66, "rev-vdW-DF2": -0.7}, {"member": "Cu_ad", "note": "HSE06's gap is 1.29 eV. A carrier spreads over the cell, so this is a shallow, band-like level whose depth is mostly set by the cell's size, above all in the screened hybrid. In r²SCAN+rVV10 it moves by +0.21 eV from Γ to the zone's boundary.", "HSE06": 0.17, "screened hybrid": 0.18, "r²SCAN+rVV10": 0.04, "rev-vdW-DF2": 0.08}, {"member": "Mo_ad", "note": "HSE06's gap is 1.29 eV. The defect overlaps its images, so this value depends on the cell's size. At the charge +1, r²SCAN+rVV10 has another shape or spin than HSE06, and rev-vdW-DF2 starts from that. At the charge 0 the same atoms were 1.1 eV lower as another defect, in HSE06, which isn't counted.", "HSE06": 0.14, "screened hybrid": 0.15}, {"member": "Pd_ad", "note": "HSE06's gap is 1.29 eV.", "HSE06": -0.78, "screened hybrid": -0.78, "r²SCAN+rVV10": -0.68, "rev-vdW-DF2": -0.71}, {"member": "In_ad", "note": "HSE06's gap is 1.29 eV. A carrier spreads over the cell, so this is a shallow, band-like level whose depth is mostly set by the cell's size, above all in the screened hybrid. In r²SCAN+rVV10 it moves by +0.24 eV from Γ to the zone's boundary.", "HSE06": 0.17, "screened hybrid": 0.18, "r²SCAN+rVV10": 0.04, "rev-vdW-DF2": 0.09}, {"member": "Sb_ad", "note": "HSE06's gap is 1.29 eV. At the charge 0, r²SCAN+rVV10 has another shape or spin than HSE06, and rev-vdW-DF2 starts from that.", "HSE06": 0.05, "screened hybrid": 0.03, "r²SCAN+rVV10": -0.03, "rev-vdW-DF2": -0.17}, {"member": "Hf_ad", "note": "HSE06's gap is 1.29 eV. In HSE06 the neutral adatom has moved one of the sheet's atoms 1.8 Å off its site, so this isn't a plain adatom's value.", "HSE06": -0.71, "screened hybrid": -0.78, "r²SCAN+rVV10": -0.65, "rev-vdW-DF2": -0.84}, {"member": "Pt_ad", "note": "HSE06's gap is 1.29 eV.", "HSE06": -0.76, "screened hybrid": -0.77, "r²SCAN+rVV10": -0.67, "rev-vdW-DF2": -0.71}, {"member": "Au_ad", "note": "HSE06's gap is 1.29 eV.", "HSE06": -0.08, "screened hybrid": -0.2, "r²SCAN+rVV10": -0.22, "rev-vdW-DF2": -0.26}, {"member": "Bi_ad", "note": "HSE06's gap is 1.29 eV. A carrier spreads over the cell, so this is a shallow, band-like level whose depth is mostly set by the cell's size, above all in the screened hybrid. In r²SCAN+rVV10 it moves by +0.12 eV from Γ to the zone's boundary.", "HSE06": 0.16, "screened hybrid": 0.17, "r²SCAN+rVV10": 0.04, "rev-vdW-DF2": -0.09}], "agreement": {"margin": 0.1, "all methods": {"on_each_member's_sign": {"agree": 6, "disagree": 1, "too_close_to_tell": 12}, "on_each_pair's_order": {"agree": 97, "disagree": 2, "too_close_to_tell": 72}}, "screened hybrid against HSE06": {"on_each_member's_sign": {"agree": 14, "disagree": 0, "too_close_to_tell": 5}, "on_each_pair's_order": {"agree": 110, "disagree": 2, "too_close_to_tell": 59}, "mean_difference": -0.0463, "mean_absolute_difference_as_percent_of_the_mean_size": 26.0, "mean_absolute_difference_in_changes_between_members_as_percent_of_their_mean_size": 31.1}, "r²SCAN+rVV10 against HSE06": {"on_each_member's_sign": {"agree": 5, "disagree": 0, "too_close_to_tell": 13}, "on_each_pair's_order": {"agree": 92, "disagree": 2, "too_close_to_tell": 59}, "mean_difference": -0.114, "mean_absolute_difference_as_percent_of_the_mean_size": 59.0, "mean_absolute_difference_in_changes_between_members_as_percent_of_their_mean_size": 38.4}, "rev-vdW-DF2 against HSE06": {"on_each_member's_sign": {"agree": 7, "disagree": 0, "too_close_to_tell": 11}, "on_each_pair's_order": {"agree": 96, "disagree": 2, "too_close_to_tell": 55}, "mean_difference": -0.137, "mean_absolute_difference_as_percent_of_the_mean_size": 62.5, "mean_absolute_difference_in_changes_between_members_as_percent_of_their_mean_size": 44.6}}}, {"quantity": "the (0/-1) level, in eV above the middle of each method's own gap", "methods_and_checks": ["Plane-wave DFT, of single defects or pairs in free-standing monolayers, in cells of 72 to 252 sites at Γ, with no spin–orbit coupling. Each charge's lowest shape and spin was searched for, and charged cells are corrected to a lone defect. HSE06, r²SCAN+rVV10 and rev-vdW-DF2 are relaxed on their own lattices. The screened hybrid, whose exact exchange follows the sheet's screening, is a single point on HSE06's structure. X_Y is X on a site of Y, v a vacancy, ad an adatom and i an interstitial. The levels missed their lab check, by about 15% of the gap against 12 that were measured on substrates, and ordered those no better than chance. HSE06's type of doping was right in 24 of 26 cases. No formation energy was checked against a measurement."], "members": [{"member": "H_ad", "note": "No such level was found in or near the gap."}, {"member": "C_ad", "note": "No such level was found in or near the gap."}, {"member": "N_ad", "note": "HSE06's gap is 1.29 eV. At the charge 0 the same atoms were 0.6 eV lower as another defect, in HSE06, which isn't counted. At the charge -1 the same atoms were 0.2 eV lower as another defect, in r²SCAN+rVV10's rough search, which isn't counted.", "HSE06": 0.55, "screened hybrid": 0.52, "r²SCAN+rVV10": 0.44, "rev-vdW-DF2": 0.38}, {"member": "O_ad", "note": "No such level was found in or near the gap."}, {"member": "F_ad", "note": "HSE06's gap is 1.29 eV. A carrier spreads over the cell at one of the two charges, so this value depends on the cell's size. In r²SCAN+rVV10 it moves by -0.00 eV from Γ to the zone's boundary. At the charge 0, r²SCAN+rVV10 has another shape or spin than HSE06, and rev-vdW-DF2 starts from that.", "HSE06": 0.68, "screened hybrid": 0.39, "r²SCAN+rVV10": 0.46, "rev-vdW-DF2": 0.31}, {"member": "Na_ad", "note": "No such level was found in or near the gap."}, {"member": "Al_ad", "note": "No such level was found in or near the gap."}, {"member": "S_ad", "note": "No such level was found in or near the gap."}, {"member": "Cl_ad", "note": "HSE06's gap is 1.29 eV.", "HSE06": 0.58, "screened hybrid": 0.49, "r²SCAN+rVV10": 0.43, "rev-vdW-DF2": 0.33}, {"member": "K_ad", "note": "No such level was found in or near the gap."}, {"member": "Ti_ad", "note": "No such level was found in or near the gap."}, {"member": "Ni_ad", "note": "No such level was found in or near the gap."}, {"member": "Cu_ad", "note": "No such level was found in or near the gap."}, {"member": "Mo_ad", "note": "HSE06's gap is 1.29 eV. The defect overlaps its images, so this value depends on the cell's size. At the charge 0 the same atoms were 1.1 eV lower as another defect, in HSE06, which isn't counted. At the charge -1 the same atoms were 0.8 eV lower as another defect, in r²SCAN+rVV10's rough search, which isn't counted.", "HSE06": 0.61, "screened hybrid": 0.52}, {"member": "Pd_ad", "note": "No such level was found in or near the gap."}, {"member": "In_ad", "note": "No such level was found in or near the gap."}, {"member": "Sb_ad", "note": "No such level was found in or near the gap."}, {"member": "Hf_ad", "note": "HSE06's gap is 1.29 eV. In HSE06 the neutral adatom has moved one of the sheet's atoms 1.8 Å off its site, so this isn't a plain adatom's value.", "HSE06": 0.86, "screened hybrid": 1.0, "r²SCAN+rVV10": 0.78, "rev-vdW-DF2": 1.01}, {"member": "Pt_ad", "note": "No such level was found in or near the gap."}, {"member": "Au_ad", "note": "No such level was found in or near the gap."}, {"member": "Bi_ad", "note": "No such level was found in or near the gap."}], "agreement": {"margin": 0.1, "all methods": {"on_each_member's_sign": {"agree": 5, "disagree": 0}, "on_each_pair's_order": {"agree": 4, "disagree": 1, "too_close_to_tell": 5}}, "screened hybrid against HSE06": {"on_each_member's_sign": {"agree": 5, "disagree": 0}, "on_each_pair's_order": {"agree": 4, "disagree": 1, "too_close_to_tell": 5}, "mean_difference": -0.072, "mean_absolute_difference_as_percent_of_the_mean_size": 19.5, "mean_absolute_difference_in_changes_between_members_as_percent_of_their_mean_size": 127.8}, "r²SCAN+rVV10 against HSE06": {"on_each_member's_sign": {"agree": 4, "disagree": 0}, "on_each_pair's_order": {"agree": 3, "disagree": 0, "too_close_to_tell": 3}, "mean_difference": -0.14, "mean_absolute_difference_as_percent_of_the_mean_size": 21.0, "mean_absolute_difference_in_changes_between_members_as_percent_of_their_mean_size": 44.7}, "rev-vdW-DF2 against HSE06": {"on_each_member's_sign": {"agree": 4, "disagree": 0}, "on_each_pair's_order": {"agree": 3, "disagree": 0, "too_close_to_tell": 3}, "mean_difference": -0.16, "mean_absolute_difference_as_percent_of_the_mean_size": 35.2, "mean_absolute_difference_in_changes_between_members_as_percent_of_their_mean_size": 159.2}}}]}